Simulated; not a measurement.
{"formula": "Ba2MgGe2O7", "space_group": "P-42_1m", "property": "point defect", "of": {"defect": "K on Ba's site"}, "method": {"name": "r²SCAN supercell at one k-point, searched from several starting structures in PBEsol, corrected for its size, and set against HSE06's band edges", "program": "VASP 6.6.1, with our DFT code for the band edges and the permittivity, and pydefect 0.10.1 for the correction", "known_error": "Twenty-four acceptors' levels were 0.26 eV from measured ones on average, and mostly too deep; formation energies were 0.5 eV off for Schottky and Frenkel pairs, nearly all in halides, and a like calculation of neutral oxygen vacancies was 0.8 eV off."}, "notes": ["Charges from +3 to −1 were calculated, in a supercell of 48 atoms whose images lie 10.1 Å apart. There, at one mean-value k-point, away from Γ, VASP relaxed 15 defect structures with PBEsol, and then, with r²SCAN, the best at each charge that the defect held. A relaxation stops, often at its first step in the second functional, once it is predicted to gain under 4 meV more in the first or 8 meV in the second, and that gain is counted. One that runs out of steps may have up to 50 meV left. The size correction (after Kumagai and Oba) uses a static permittivity of 7.7 to 8.9 by axis.", "Only the nearest neighbours are listed, so longer bonds may be left out.", "The remaining notes are on the crystal's structure and ground state.", "The gap in r²SCAN is typically 20 to 30% too narrow, by our tests."], "caution": "Some of these results are doubtful; see the notes after them.", "values": {"stable_charges": null, "transition_levels": null, "formation_energy_with_fermi_level_at_valence_band_top_eV": null, "formation_energy_with_fermi_level_in_mid_gap_eV": null}, "structure": {"cell": {"a": 8.388, "c": 5.562}, "sites": [["Ba", "4e", 0.1651, 0.6651, 0.4911], ["Mg", "2a", 0, 0, 0], ["Ge", "4e", 0.3589, 0.8589, 0.0421], ["O", "2c", 0, 0.5, 0.8394], ["O", "4e", 0.3612, 0.8612, 0.7315], ["O", "8f", 0.0792, 0.1829, 0.8142]], "relaxed_in": "r²SCAN", "starting_structure": "a calculated one from the Materials Project"}, "ground_state": {"method": "r²SCAN", "program": "our DFT code", "energy_above_hull_meV_per_atom": 0, "magnetic_order": "none"}, "notes_on_the_results": {"notes": ["The band edges are HSE06's, by our DFT code, 5.5 eV apart. Aligned by the mean electrostatic potential, HSE06's valence-band top lies 0.80 eV below r²SCAN's, and its conduction-band bottom 0.33 eV above r²SCAN's, whose gap is 4.39 eV with the supercell's settings. Unless it is said below, a deep level stays put while those edges move, so its depth changes by that edge's shift.", "The defect's levels aren't settled, since at a charge of +3 and +2 the whole cell rearranged. Started from the same rearrangement, the perfect supercell gains nothing that matters in PBEsol, so the rearrangement is the defect's own, and reaches too far for this cell.", "The study goes on without counting those runs of the defect, so none of the numbers below is settled. That leaves no calculated state at a charge of +3 and +2, though one there may be stable. It may lie far lower, so any formation energy below may be far too high, and any charge beyond those that were calculated is a guess. As the Fermi level rises through the gap, the defect's charge goes from 0 to −1. (0/−1) lies 1.50 eV above the valence-band top and 4.02 eV below the conduction-band bottom: its hole traps itself on a single O (one with 1 Ba, 1 Ge, 1 K and 1 Mg neighbours). That comes from the closed shell's own orbital, counted from the band edge, which avoids the self-interaction that spreads such a carrier. This level moves with that edge, so HSE06's shift is no part of its depth. A missing state could only deepen the acceptor level.", "At a charge of −1, it has 8 O at 2.72 to 3.18 Å, where Ba had 8 O at 2.68 to 3.01 Å. At a charge of 0 the defect has the trapped hole. 80% of its orbital is on one O. The O's bond to Ge, of 1.76 Å, lengthens by 0.09 Å, its bond to Mg, of 1.94 Å, lengthens by 0.09 Å, its bond to K, of 2.80 Å, lengthens by 0.17 Å, and its bond to Ba, of 2.92 Å, lengthens by 0.26 Å.", "Formation energy, not settled: 0.39 eV with the Fermi level in mid-gap (1.64 eV at the valence-band top and −2.37 eV at the conduction-band bottom), under the conditions of growth that favour the defect most, with chemical potentials, counted from the elements at 0 K, of −2.43 eV for K and −5.71 eV for Ba, in equilibrium with O₂ gas at 1000 K and 1 bar and solid K₂MgGe₂O₆ (structure by analogy). Where the energy is below zero, the defect would form until it had moved the Fermi level.", "At a charge of 0 the defect can capture an electron from the conduction-band bottom, which frees 4.02 eV. Its luminescence isn't settled, since its levels aren't, so these numbers are only for information. The atoms then move, by 3.0 amu^½ Å in mass-weighted distance, and give 1.21 eV to phonons, so the emission peaks at 2.81 eV. Of that relaxation, 0.44 eV is the correction for the cell's size, mostly for the ions' polarisation beyond it. The motion and its forces are only those within the cell. By the forces that set off that motion, the phonons' mean energy is 57 meV, and so the Huang–Rhys factor is 21. That makes the band 0.62 eV wide at half its height in the cold, and 0.69 eV at 300 K. The two states' parabolas cross 1.6 eV up, which is the classical barrier to capture without light. Any error in HSE06's gap passes into these energies.", "At a charge of +3 at least one starting structure didn't settle, or rearranged the whole cell, and is left out.", "These further numbers aren't settled. States at a charge of +3 and +2 aren't counted, since the whole cell rearranged. If they are counted, then by r²SCAN's own states, at +3, +2, +1, 0 and −1, without the trapped one, (+2/−1) lies 0.61 eV above the valence-band top, and the uncounted state at a charge of +3 misses being stable by 1.75 eV. A carrier in a wide orbital is counted from its band edge there, and moves with it from r²SCAN to HSE06. The energy of so spread a hole depends on the cell. At its one k-point, the perfect crystal's highest filled level lies 0.06 eV below the valence-band top."]}, "run_times": {"this_property": ["Our DFT code, r²SCAN single point (24 atoms, 24 k-points): 16 s on 4 vCPUs (AMD EPYC).", "Our DFT code, HSE06 single point with band energies (24 atoms, 16 k-points, bands at 1 k-point): 65 s on 16 vCPUs (AMD EPYC).", "Our DFT code, r²SCAN single point with band energies (24 atoms, 54 k-points, bands at 4 k-points): 25 s on 4 vCPUs (AMD EPYC).", "Our DFT code, r²SCAN DFPT Γ-point phonons, permittivity and Born charges with their ground state (24 atoms, 24 k-points, further k-points of its own for the field's response): 76 s on 16 vCPUs (AMD EPYC).", "pydefect, finite-size charge corrections, 25 runs: 2 to 3 s each on 4 vCPUs (AMD EPYC), summing to 58 s.", "Its runs, timed or not, include those on the perfect crystal, and any on an element, but not those behind its hull of competing phases."]}}